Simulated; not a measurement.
{"formula": "C3H4AgN3", "space_group": "Pna2_1", "property": "Seebeck coefficient against doping and temperature", "of": {"carriers": "holes"}, "method": {"name": "Boltzmann equation at a constant relaxation time, on r²SCAN's bands with spin–orbit coupling and without rVV10", "program": "The DFT code and BoltzTraP2 26.3.1", "known_error": "In our only tests with gaps over 1 eV in r²SCAN, on three oxides and TiCoSb, whose gaps reach 2.2 eV, it fell short of all 14 measured coefficients, typically by a third. Our checks add no k-points between the lines that a note describes, so a value can occasionally be off by several times what they show, above all where many bands cross near an edge, as in a supercell."}, "notes": ["Each mass is that of one parabolic band with as many holes and the same conductivity or Seebeck coefficient.", "The values without an axis are for grains of all orientations side by side.", "While one sign of carrier conducts, the coefficient depends on how the relaxation time changes with energy, and not on its length. The second set of values has scattering in proportion to the density of states, which in doped crystals missed measurements by more, nearly always falling short, and sometimes had the wrong sign.", "Doping only moves the Fermi level in the static crystal's bands, which is crude at 10²¹ per cm³. Phonon drag and polarons are left out, and whether the crystal can be so doped or so heated isn't calculated.", "The remaining notes are on the crystal's structure and ground state.", "The gap in r²SCAN+rVV10 is typically 20 to 30% too narrow, by our tests."], "caution": "Some of these results are doubtful; see the notes after them.", "values": {"net_doping_per_cm3": [1e+18, 1e+19, 1e+20, 1e+21], "seebeck_coefficient_microvolt_per_K": {"300 K": [723, 525, 326, 125], "600 K": [768, 570, 371, 170], "900 K": [801, 602, 404, 205]}, "seebeck_coefficient_with_scattering_by_density_of_states_microvolt_per_K": {"300 K": [707, 509, 310, 109], "600 K": [755, 557, 358, 157], "900 K": [791, 593, 394, 196]}, "seebeck_coefficient_by_axis_microvolt_per_K": {"a": {"300 K": [727, 528, 330, 127], "600 K": [766, 568, 369, 167], "900 K": [793, 595, 396, 196]}, "b": {"300 K": [713, 514, 316, 116], "600 K": [769, 571, 372, 175], "900 K": [813, 614, 416, 220]}, "c": {"300 K": [731, 532, 334, 136], "600 K": [785, 587, 389, 191], "900 K": [831, 633, 435, 239]}}, "conductivity_over_relaxation_time_1e18_per_ohm_m_s": {"300 K": [0.006, 0.059, 0.59, 5.0], "600 K": [0.0036, 0.035, 0.35, 3.1], "900 K": [0.0024, 0.024, 0.24, 2.2]}, "conductivity_over_relaxation_time_by_axis_1e18_per_ohm_m_s": {"a": {"300 K": [0.012, 0.12, 1.2, 10], "600 K": [0.0072, 0.072, 0.71, 6.2], "900 K": [0.0048, 0.048, 0.48, 4.3]}, "b": {"300 K": [0.005, 0.05, 0.49, 4.0], "600 K": [0.0029, 0.029, 0.28, 2.4], "900 K": [0.002, 0.02, 0.2, 1.8]}, "c": {"300 K": [0.00083, 0.0083, 0.082, 0.72], "600 K": [0.00055, 0.0055, 0.054, 0.49], "900 K": [0.00042, 0.0042, 0.041, 0.38]}}, "fermi_level_below_the_valence_band_top_eV": {"300 K": [-0.17, -0.11, -0.05, 0.02], "600 K": [-0.39, -0.27, -0.15, -0.02], "900 K": [-0.62, -0.44, -0.26, -0.08]}, "conductivity_mass_in_electron_masses": {"300 K": [4.7, 4.7, 4.8, 5.6], "600 K": [7.9, 7.9, 8.0, 9.2], "900 K": [12, 12, 12, 13]}, "seebeck_mass_in_electron_masses": {"300 K": [5.9, 5.9, 5.8, 4.7], "600 K": [4.2, 4.2, 4.1, 3.7], "900 K": [3.6, 3.6, 3.6, 3.3]}, "highest_power_factor_over_relaxation_time_1e10_W_per_m_K2_s": {"300 K": 9.5, "600 K": 9.1, "900 K": 9.1}, "doping_at_that_power_factor_per_cm3": {"300 K": 5e+20, "600 K": 7e+20, "900 K": 1e+21}, "seebeck_coefficient_at_that_power_factor_microvolt_per_K": {"300 K": 189, "600 K": 200, "900 K": 205}, "gap_of_these_bands_eV": 3.92}, "structure": {"cell": {"a": 11.099, "b": 11.024, "c": 3.505}, "sites": [["Ag", "4a", 0.1149, 0.0998, 0], ["C", "4a", 0.0702, 0.6379, 0.345], ["C", "4a", 0.1316, 0.7443, 0.5128], ["C", "4a", 0.236, 0.3598, 0.2431], ["N", "4a", 0.0765, 0.8478, 0.5953], ["N", "4a", 0.1627, 0.9233, 0.7435], ["N", "4a", 0.25, 0.7473, 0.6023], ["H", "4a", 0.014, 0.3334, 0.7122], ["H", "4a", 0.0494, 0.5699, 0.5627], ["H", "4a", 0.1284, 0.5954, 0.1331], ["H", "4a", 0.1518, 0.3954, 0.347]], "relaxed_in": "r²SCAN+rVV10", "starting_structure": "a measured one from the Crystallography Open Database"}, "ground_state": {"method": "r²SCAN+rVV10", "program": "dft", "energy_above_hull_meV_per_atom": 216, "magnetic_order": "none"}, "notes_on_the_results": {"notes": ["The bands have a gap of 3.92 eV, against a gap of 4.02 eV without spin–orbit coupling.", "Within 0.3 eV of their top, the valence bands have maxima at the zone-boundary point k = (0, 0.5, 0.5) (one valley), at Γ (one valley, in one spin–orbit branch), at a point near k = (0, 0.5, 0.34) (2 valleys, in one spin–orbit branch, 0.08 eV lower), at Γ (one valley, in one spin–orbit branch, 0.10 eV lower) and further off at other points. Here k is in the reciprocal axes of the conventional cell. Valleys with a barrier of under 15 meV between them count as one. Where the coupling parts the spins, a valley that is named for a point may lie beside it. Where two bands cross, the interpolation can make the crossing look like a valley.", "The sums count the calculated bands' states within 1.2 eV of the band edges, with BoltzTraP2's limit on the Fermi function's argument (fd._FD_XMAX) set to 60. For the second set, our script finds the mean squared velocity at each energy in bins of 0.005 meV, on up to eight randomly shifted k-meshes.", "BoltzTraP2 interpolated the bands from 418 k-points that symmetry leaves distinct, and misses further points near the edges by about 1 meV. The crystal's lattice planes lie up to 11.1 Å apart, so each k-point near a band edge was put on a line of 12 across the zone, at right angles to those planes. As a check, the sums were repeated with lines of half as many, and with a Fourier series that is smoother from one line to the next, each time with other random shifts. That changes the given tables of Seebeck coefficients and conductivities by 3% or less, with a coefficient's size taken as at least 86 μV/K and at most 500.", "The highest power factor is sought among the dopings of 10¹⁷ to 10²¹ per cm³ that give the coefficient the carriers' own sign, and leave the Fermi level within 0.5 eV of the gap. At 900 K it is still rising at one of those limits.", "The remaining notes are on the crystal's structure and ground state.", "Its volume ends 8% smaller and its cell's c ends 8% shorter than in the measured structure from which it began."]}, "run_times": {"this_property": ["r²SCAN single point (44 atoms, 24 k-points): 23 s on 4 vCPUs (AMD EPYC).", "r²SCAN single point (44 atoms, 108 k-points): 26 s on 16 vCPUs (AMD EPYC).", "r²SCAN single point with band energies, 2 runs (44 atoms, 24 k-points): 16 s (bands at 26 k-points) and 34 s (bands at 63 k-points) on 16 vCPUs (AMD EPYC).", "r²SCAN+SOC single point with band energies, 3 runs (44 atoms, 24 k-points): from 29 s (bands at 36 k-points) to 4.1 min (bands at 123 k-points) on 16 vCPUs, summing to 6.0 min.", "r²SCAN+SOC single point with band energies, 2 runs (44 atoms, 24 k-points): 3.9 min (bands at 132 k-points) and 4.4 min (bands at 133 k-points) on 16 vCPUs (Intel Xeon).", "BoltzTraP2, band interpolation and Boltzmann transport, 3 runs (44 atoms, 48 bands): from 53 s to 72 s (both of those: 418 irreducible k-points) on 4 vCPUs, summing to 3.0 min.", "BoltzTraP2, band interpolation and search for valleys (44 atoms, 48 bands, 159 irreducible k-points): 2 s on 4 vCPUs (Intel Xeon).", "Together these used 4.4 vCPU-hours."]}}